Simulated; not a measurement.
{"formula": "W3Rh5", "space_group": "Cmmm", "property": "relaxed structure and formation energy", "method": {"name": "r²SCAN", "program": "our DFT code", "known_error": "On alloys and other crystals with few anions or none in our tests, it missed measured formation enthalpies by 0.05 eV per atom and volumes by 1.5% on average. Its competing phases and elements may have used any of our builds. Put on one zero, their energies agreed within 0.13 meV per atom in nine of ten, but about one magnetic run in fifty ended in another state."}, "notes": ["A learned potential took the relaxation's first steps, and DFT finished it. No distortion of lower symmetry was looked for, except any that an order of spins or orbitals brings, so the crystal may be unstable against one.", "The values with spin–orbit coupling rest on a further run, with no atom moved. All the others leave it out. In our tests on six compounds, our DFT code and VASP differed by 0.01 eV per atom on average in the coupling's effect on the formation energy.", "The hull is built from a list of measured and predicted phases of these elements, in the same method. Most of those were relaxed by a learned potential and then loosely by DFT, which in a few left the potential's cell as it was.", "In our tests the cohesive energies of 22 transition metals missed by 0.4 eV per atom on average, and a compound carries its elements' errors in proportion.", "The states at the Fermi level are averaged over about 0.1 eV.", "A label such as W1 counts that element's sites, in the structure's order.", "The formation energy is relative to bcc W and fcc Rh.", "Our list of phases has no other structure of this formula, so none was compared."], "values": {"formation_energy_eV_per_atom": -0.162, "energy_above_hull_meV_per_atom": 86, "cohesive_energy_eV_per_atom": 6.55, "band_gap_eV": 0.0, "states_at_fermi_level_per_eV_per_atom": 0.79, "unenhanced_sommerfeld_coefficient_mJ_per_K2_per_mol_of_atoms": 1.86, "density_g_per_cm3": 15.38, "volume_Å3_per_atom": 14.38, "magnetic_order": "none", "formation_energy_with_spin_orbit_eV_per_atom": -0.152, "band_gap_with_spin_orbit_eV": 0.0, "states_at_fermi_level_with_spin_orbit_per_eV_per_atom": 0.79, "dimensions_of_bonding": 3, "is_polar": false, "nearest_neighbours_Å": {"W–Rh": 2.7, "Rh–Rh": 2.72}, "neighbours": {"W1": "8 Rh (4 at 2.71 and 4 at 2.74 Å) and 4 W at 2.74 Å [cuboctahedron]", "W2": "10 Rh (2 at 2.70, 4 at 2.73 and 4 at 2.74 Å) and 2 W at 2.74 Å [cuboctahedron]", "Rh1": "4 W at 2.70 Å and 8 Rh (4 at 2.74 and 4 at 2.75 Å) [cuboctahedron]", "Rh2": "6 Rh (4 at 2.72 and 2 at 2.74 Å) and 6 W (4 at 2.73 and 2 at 2.74 Å) [cuboctahedron]", "Rh3": "6 W (2 at 2.71 and 4 at 2.74 Å) and 6 Rh (4 at 2.72 and 2 at 2.75 Å) [cuboctahedron]"}, "lowest_mixture_of_other_formulas": [{"formula": "WRh2", "space_group": "Pnma", "share_of_atoms": 0.938, "formation_energy_eV_per_atom": -0.264, "structure_is_from": "Alexandria"}, {"formula": "W", "share_of_atoms": 0.062}], "energy_above_that_mixture_meV_per_atom": 86}, "structure": {"cell": {"a": 7.72, "b": 7.766, "c": 3.839}, "sites": [["W", "2a", 0, 0, 0], ["W", "4h", 0.2541, 0, 0.5], ["Rh", "2b", 0.5, 0, 0], ["Rh", "4e", 0.25, 0.25, 0], ["Rh", "4j", 0, 0.2464, 0.5]], "relaxed_in": "r²SCAN", "before_relaxation": {"source": "a calculated one from the Alexandria database", "space_group": "Cmmm", "cell": {"a": 7.764, "b": 7.843, "c": 3.881}, "sites": [["W", "2a", 0, 0, 0], ["W", "4h", 0.2534, 0, 0.5], ["Rh", "2b", 0.5, 0, 0], ["Rh", "4e", 0.25, 0.25, 0], ["Rh", "4j", 0, 0.2464, 0.5]]}}, "notes_on_the_results": {"notes": ["No lower state came from starting with parallel or opposed spins."]}, "run_times": {"relaxation_and_ground_state": ["The learned potential PET-MAD, first guess at the structure, which DFT may not use (8 atoms): 10 s on 4 vCPUs (AMD EPYC).", "Our DFT code, r²SCAN single point, 17 runs (8 atoms): from 13 s (300 k-points, light settings) to 56 s (300 k-points, spin-polarised, light settings) on 4 vCPUs (Intel Xeon), summing to 7.8 min.", "Our DFT code, r²SCAN single point, 4 runs (16 atoms, spin-polarised, light settings): from 13 s (150 k-points) to 25 s (160 k-points) on 16 vCPUs (Intel Xeon), summing to 67 s.", "Our DFT code, r²SCAN relaxation, 2 runs (8 atoms): 14 s (320 k-points, 5 steps) and 25 s (800 k-points, 4 steps) on 16 vCPUs (Intel Xeon).", "Our DFT code, r²SCAN single point with band energies (8 atoms, 350 k-points, bands at 283 k-points): 11 s on 16 vCPUs (Intel Xeon).", "Our DFT code, r²SCAN single point with density of states (8 atoms, 216 k-points, 1,728-point k-mesh for the density of states): 7 s on 16 vCPUs (Intel Xeon).", "Our DFT code, r²SCAN+SOC single point with density of states (8 atoms, 216 k-points, 1,728-point k-mesh for the density of states): 25 s on 16 vCPUs (Intel Xeon).", "Together these used 71 vCPU-minutes."]}}